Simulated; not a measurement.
{"formula": "Pt2SnBi3", "space_group": "Pm", "property": "Mössbauer parameters", "of": {"nucleus": "119Sn"}, "method": {"name": "r²SCAN+rVV10", "program": "dft", "known_error": "In our tests its isomer shifts missed 27 measured ones by 0.12 mm/s on average, and its splittings were typically a quarter off, and too large for tin(II)."}, "notes": ["The parameters are for atoms at rest. Velocities are for the γ ray of 23.87 keV. The splitting has the sign of eQVzz, for the excited level's tabulated quadrupole moment Q of −132 mb (Stone, IAEA, INDC(NDS)-0833, 2021).", "The isomer shift is against CaSnO₃ or SnO₂, from the density at the nucleus by a straight line that is fitted to the measured shifts of 27 sites. How well it ranks similar crystals hasn't been tested.", "Spin–orbit coupling is left out, which can move the gradients at and beside Pt, Sn and Bi. In our tests it moved some heavy elements' by next to nothing, and Bi's in Bi₂Se₃ by over half."], "values": {"sites": {"Sn": {"isomer_shift_mm_per_s": 2.07, "quadrupole_splitting_mm_per_s": 1.04, "Vzz_1e21_V_per_m2": -11.4, "asymmetry": 0.79, "Vzz_axis": "towards a neighbouring Pt"}}}, "structure": {"cell": {"a": 5.571, "b": 4.038, "c": 6.805, "beta": 90.51}, "sites": [["Pt", "1a", 0, 0, 0], ["Pt", "1b", 0.4872, 0.5, 0.4896], ["Sn", "1a", 0.2134, 0, 0.3521], ["Bi", "1a", 0.7946, 0, 0.6247], ["Bi", "1b", 0.2842, 0.5, 0.8536], ["Bi", "1b", 0.7097, 0.5, 0.1335]], "relaxed_in": "r²SCAN+rVV10", "starting_structure": "a calculated one, made by putting other elements into a structure from the Materials Project or the Crystallography Open Database and relaxing it with the learned potential PET-OMat"}, "ground_state": {"method": "r²SCAN+rVV10", "program": "dft", "energy_above_hull_meV_per_atom": 21, "magnetic_order": "none"}, "notes_on_the_results": {"notes": ["By Löwdin's projections, Sn's valence shell holds 1.57 s and 2.54 p electrons, of which the p orbital along the axis of Vzz holds 0.92 electrons, and the two across it 0.81 each on average. These counts move charge from anions to cations, so they compare only between sites with like neighbours, and to about 0.03 electron. In our tests an imbalance of under 0.2 electron followed the gradient poorly. In a few test crystals an s electron was worth about +3.6 mm/s of shift, and a p electron −0.4."]}, "run_times": {"this_property": ["r²SCAN+rVV10 single point with electric field gradients, 2 runs (6 atoms): 22 s (1,200 k-points) and 35 s (2,574 k-points) on 16 vCPUs (AMD EPYC).", "r²SCAN+rVV10 single point (6 atoms, 560 k-points): 18 s on 16 vCPUs (AMD EPYC).", "Together these used 20 vCPU-minutes."]}}